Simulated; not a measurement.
{"formula": "PrPd2Si2", "space_group": "I4/mmm", "property": "surface energy and work function", "of": {"face": "(1 0 1)", "terminations": ["Pd, with Si at 0.50 Å beneath it as cut", "Pr, with Pd at 0.98 Å beneath it as cut"]}, "method": {"name": "r²SCAN on a slab", "program": "our DFT code", "known_error": "In our r²SCAN tests, work functions were 0.2 eV too low on average and up to 0.7 (37 faces of 16 crystals), and five elements' mean surface energies within 21% of measurement; compounds' are untested."}, "notes": ["The surface stress is rough: in our test on one face of a metal, it went from 0.8 to 1.9 N/m with the mesh and the thickness.", "The cut breaks 17.5 Pr–Pd (3.27 Å), 17.5 Pr–Si (3.23 Å), 8.7 Pd–Pd (3.00 Å) and 8.7 Pd–Si (2.48 Å) bonds per nm², for the two new faces together.", "The slab's two sides differ, so its energy and stress are their means, and any pair of numbers is in the order of the terminations.", "The slab is bare and stoichiometric. A learned potential (PET-OMat) chose its cut and starting positions, from which r²SCAN relaxed it, with its middle held. A reconstruction may have been missed, and no other thickness was tried.", "The remaining notes are on the crystal's structure and ground state.", "Pr is calculated as trivalent, with its 4f electrons held in the core, so their moment and levels are left out. Its PAW file is pslibrary's, regenerated with an added f projector that was set by agreement with VASP."], "values": {"mean_surface_energy_J_per_m2": 1.58, "work_function_eV": [4.88, 2.17], "mean_tensile_surface_stress_averaged_over_directions_N_per_m": 1.1, "outer_atoms_move_out_from_slab_middle_A": [{"Pd": -0.28}, {"Pr": -0.22}]}, "structure": {"cell": {"a": 4.245, "c": 9.927}, "sites": [["Pr", "2a", 0, 0, 0], ["Pd", "4d", 0, 0.5, 0.25], ["Si", "4e", 0, 0, 0.3793]], "relaxed_in": "r²SCAN", "starting_structure": "a calculated one from the Materials Project", "slab": {"atoms": 20, "thickness_A": 15.6, "surface_cell": {"a": 4.25, "b": 5.8, "gamma": 111.5}}}, "ground_state": {"method": "r²SCAN", "program": "our DFT code", "energy_above_hull_meV_per_atom": 0, "magnetic_order_without_4f_moments": "none"}, "notes_on_the_results": {"notes": ["Another cut of this face gives 1.55 J/m²."]}, "run_times": {"this_property": ["The learned potential PET-OMat, first guess at the structure, which DFT may not use (5 atoms): 8 s on 4 vCPUs (Intel Xeon).", "The learned potential PET-OMat, screening and relaxations of candidate slabs, 3 runs (at most 112 atoms): from 35 s (1 face) to 3.4 min (13 faces) on 16 vCPUs (AMD EPYC), summing to 4.6 min.", "Our DFT code, r²SCAN relaxation in a fixed cell (30 atoms, 45 k-points, cell with vacuum, 5 steps): 5 s on one H100 GPU.", "Our DFT code, r²SCAN relaxation in a fixed cell, 4 runs (cell with vacuum): from 13 s (15 atoms, 81 k-points, 4 steps) to 57 s (30 atoms, 45 k-points, 4 steps) on 16 vCPUs (AMD EPYC), summing to 2.7 min.", "Our DFT code, r²SCAN single point, 6 runs: from 34 s (10 atoms, 1,190 k-points) to 74 s (40 atoms, 70 k-points, cell with vacuum) on 16 vCPUs (AMD EPYC), summing to 4.8 min.", "Our DFT code, r²SCAN single point, 4 runs: from 36 s (5 atoms, 2,873 k-points) to 54 s (5 atoms, 2,275 k-points) on 4 vCPUs, summing to 2.9 min.", "Together these used 3.4 vCPU-hours and 5 s of an H100.", "These runs were for 5 cuts of its faces together."]}}